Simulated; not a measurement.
{"formula": "NpGa2", "space_group": "P6/mmm", "property": "surface energy and work function", "of": {"face": "(1 0 -1 0)", "termination": "Ga, with Np at 1.23 Å beneath it as cut"}, "method": {"name": "r²SCAN on a slab", "program": "dft", "known_error": "In our r²SCAN tests on four faces of Fe and Ni, work functions were 0.25 to 1.0 eV too low, and Fe's mean surface energy matched measurement; other magnets' are untested."}, "notes": ["The slab was started in the crystal's magnetic order, and no other was tried at the face.", "Its f electrons can settle in other orbitals than the crystal's, which isn't checked directly. In our tests that moved a metal's surface energy by about 0.1 J/m², and made an oxide's far too high.", "The surface stress is rough: in our test on one face of a metal, it went from 0.8 to 1.9 N/m with the mesh and the thickness.", "The moments are sizes, for each element's outermost atoms, however deep those lie. Each is within a sphere whose radius is about 0.4 of its atom's shortest bond, so a change in that bond at the face changes the value by that alone.", "The cut breaks 22.6 Np–Ga (3.22 Å) and 11.3 Ga–Ga (2.45 Å) bonds per nm², for the two new faces together.", "The slab is bare and stoichiometric. A learned potential (PET-OMat) chose its cut and starting positions, from which r²SCAN relaxed it. A reconstruction may have been missed, and no other thickness was tried.", "The values leave out spin–orbit coupling.", "The remaining notes are on the crystal's structure and ground state.", "A partly filled 5f shell has several states in r²SCAN, and a calculation can end in one that is up to 0.1 eV per atom above the lowest, with another gap and another ranking of the magnetic orders. In our tests, r²SCAN's volumes for metals with moments on uranium, plutonium or americium ran from 6% too small to 15% too large.", "The ground state's moments on neptunium are the spins alone, without the orbital moments that spin–orbit coupling brings. The real moments on neptunium, and their order, may be quite different, and in many such metals they vanish.", "DFT can miss strong correlation in the 5f bands of neptunium, so the real states at the Fermi level may be quite different.", "r²SCAN can give a metal moments that are too large, or that the real one lacks, and can choose the wrong order."], "caution": "The crystal's structure or ground state is in some doubt; see the notes after the results.", "structure": {"cell": {"a": 4.249, "c": 4.171}, "sites": [["Np", "1a", 0, 0, 0], ["Ga", "2d", "1/3", "2/3", 0.5]], "relaxed_in": "r²SCAN", "starting_structure": "a measured one from the Crystallography Open Database", "slab": {"atoms": 18, "thickness_A": 11.0, "surface_cell": {"a": 5.95, "b": 5.95, "gamma": 88.9}}}, "values": {"surface_energy_J_per_m2": 1.49, "work_function_eV": 4.67, "tensile_surface_stress_averaged_over_directions_N_per_m": 2.6, "outer_atoms_move_out_from_slab_middle_A": {"Ga": 0.09}, "moment_within_spheres_of_topmost_atoms_μB": {"Np": 3.97}, "their_moment_within_spheres_in_the_crystal_μB": {"Np": 3.86}}, "ground_state": {"method": "r²SCAN", "program": "dft", "energy_above_hull_meV_per_atom": 0, "magnetic_order": "antiferromagnetic", "kind_of_order_is_decided_in_this_method": false}, "notes_on_the_results": {"notes": ["The remaining notes are on the crystal's structure and ground state.", "Relaxing the crystal in its magnetic order failed or led to another order, so its structure is not its own minimum.", "Its orders lie further apart than couplings of spins could put them, mostly by their fillings of the 5f orbitals, so the order is in doubt."]}, "run_times": {"this_property": ["The learned potential PET-OMat, first guess at the structure, which DFT may not use (6 atoms): 11 s on 4 vCPUs (AMD EPYC).", "The learned potential PET-OMat, screening and relaxations of candidate slabs, 3 runs (at most 96 atoms): from 47 s (1 face) to 4.5 min (12 faces) on 16 vCPUs, summing to 6.2 min.", "r²SCAN relaxation in a fixed cell, 3 runs (spin-polarised, cell with vacuum): from 6.7 min (18 atoms, 49 k-points, 5 steps) to 13 min (12 atoms, 81 k-points, 6 steps) on 16 vCPUs (AMD EPYC), summing to 29 min.", "r²SCAN single point, 5 runs (spin-polarised): from 1.9 min (6 atoms, 1,800 k-points) to 15 min (12 atoms, 169 k-points, cell with vacuum) on 16 vCPUs, summing to 35 min.", "r²SCAN single point (18 atoms, 100 k-points, spin-polarised, cell with vacuum): 9.8 min on 32 vCPUs (AMD EPYC).", "Together these used 24 vCPU-hours.", "These runs were for 3 cuts of its faces together."]}}